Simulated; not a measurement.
{"formula": "Rb3BiNp2Te6", "space_group": "C2/m", "property": "electric field gradients and quadrupole couplings", "method": {"name": "r²SCAN+rVV10", "program": "dft", "known_error": "In our tests on 74 crystals, none a known magnet or with a U, 83 quadrupole couplings lay typically 10% from the measured ones, but small ones can be far off, and in four salts with nearly degenerate d orbitals Fe's Mössbauer splittings were mostly 1.6 to 3 times too large."}, "notes": ["The gradients are for atoms at rest. Vzz is the tensor's principal value of largest size. A coupling is the size of eQVzz/h, for the isotope's tabulated quadrupole moment Q (Stone, IAEA, INDC(NDS)-0833, 2021, and for Bi arXiv:2503.19488). A site's number counts its element's sites in the structure's order. The gradients are calculated with harder PAW data than usual, which can change the gradients at elements other than Bi by about a tenth.", "Spin–orbit coupling is left out, which can move the gradients at and beside Bi, Np and Te. In our tests it moved some heavy elements' by next to nothing, and Bi's in Bi₂Se₃ by over half.", "The gradients are those of the magnetic state, whose order, uneven filling of the orbitals or slight distortion can give a site a gradient or an asymmetry that the structure's symmetry forbids. Where it makes a site's atoms differ, the largest is given. An NQR line leaves out the hyperfine field of that order, which would split it.", "The remaining notes are on the crystal's structure and ground state.", "A partly filled 5f shell has several states in r²SCAN, and a calculation can end in one that is up to 0.1 eV per atom above the lowest, with another gap and another ranking of the magnetic orders.", "The ground state's moments on neptunium are the spins alone, without the orbital moments that spin–orbit coupling brings. The real moments on neptunium, and their order, may be quite different, or they may vanish.", "The ground state's band edges weren't searched for again with spin–orbit coupling, so its gap with that may be too wide. The ground state's two gaps alone don't show whether spin–orbit coupling has inverted the bands.", "With moments on an open 5f shell, the gap in r²SCAN+rVV10 was typically one to two thirds of HSE06's in our tests, both without spin–orbit coupling, which may narrow them.", "With spin–orbit coupling a gap in r²SCAN+rVV10 is usually too narrow, unless the bands are inverted, so it needn't be nearer the real one than the gap without.", "r²SCAN+rVV10 can choose the wrong magnetic order, or give one to a crystal that really has none."], "caution": "Some of these results are doubtful; see the notes after them.", "values": {"sites": {"Rb1": {"Vzz_1e21_V_per_m2": -3.08, "asymmetry": 0.27, "isotope": "87Rb", "quadrupole_coupling_size_MHz": 9.94, "highest_NQR_line_MHz": 5.03}, "Rb2": {"Vzz_1e21_V_per_m2": -3.0, "asymmetry": 0.09, "isotope": "87Rb", "quadrupole_coupling_size_MHz": 9.68, "highest_NQR_line_MHz": 4.85}, "Bi": {"Vzz_1e21_V_per_m2": -9.44, "asymmetry": 0.35, "Vzz_axis": "at 58° to its shortest bond (to Te)", "isotope": "209Bi", "quadrupole_coupling_size_MHz": 96.4, "highest_NQR_line_MHz": 15.9}, "Np": {"Vzz_1e21_V_per_m2": null}, "Te1": {"Vzz_1e21_V_per_m2": 22.4, "asymmetry": 0.05}, "Te2": {"Vzz_1e21_V_per_m2": 22.4, "asymmetry": 0.05}}}, "structure": {"cell": {"a": 7.967, "b": 13.865, "c": 8.836, "beta": 107.67}, "sites": [["Rb", "2a", 0, 0, 0], ["Rb", "4g", 0, 0.3332, 0], ["Bi", "2d", 0, 0.5, 0.5], ["Np", "4h", 0, 0.1662, 0.5], ["Te", "4i", 0.2364, 0, 0.706], ["Te", "8j", 0.2344, 0.3341, 0.7057]], "relaxed_in": "r²SCAN+rVV10", "starting_structure": "a calculated one from the Alexandria database"}, "ground_state": {"method": "r²SCAN+rVV10", "program": "dft", "energy_above_hull_meV_per_atom": 6, "magnetic_order": "antiferromagnetic"}, "notes_on_the_results": {"notes": ["In 10²¹ V/m², Vzz comes out as +5.8 (asymmetry 0.83) at Np. That isn't given as a value, since the f shell may be partly filled, and this calculation can't be relied on for which of its orbitals are filled.", "By Löwdin's projections, Bi's p orbital along the axis of Vzz holds 0.85 electrons, and the two across it 0.79 each on average. These counts move charge from anions to cations, so they compare only between sites with like neighbours, and to about 0.03 electron. In our tests an imbalance of under 0.2 electron followed the gradient poorly.", "Where the asymmetry is near 1, Vzz's sign and axis say little.", "The remaining notes are on the crystal's structure and ground state.", "In its magnetic order, a distortion strains the crystal by up to 0.5% and shifts atoms by up to 0.01 Å, which is averaged out in the structure that is given."]}, "run_times": {"this_property": ["r²SCAN+rVV10 single point with electric field gradients (24 atoms, 64 k-points, spin-polarised, 800 eV cutoff): 12 min on 32 vCPUs (Intel Xeon).", "r²SCAN+rVV10 single point (24 atoms, 64 k-points, spin-polarised): 9.6 min on 16 vCPUs (Intel Xeon).", "Together these used 9.2 vCPU-hours."]}}